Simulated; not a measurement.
{"formula": "Ca8Mg2In", "space_group": "Imm2", "property": "orbital make-up of the electronic states", "method": {"name": "r²SCAN, with Löwdin's projections of the states", "program": "our DFT code", "known_error": "In our tests on 61 crystals, our DFT code and VASP agreed within 0.05 eV on a centre and 1 point on a share nine times in ten, but another choice of orbitals often changes a share by 10 to 60% of itself, and typically moves a centre by 0.1 eV, or by 0.3 for an early metal's d and 0.7 for a metal's p."}, "notes": ["Our DFT code projects the states on free atoms' orbitals, made orthogonal by Löwdin's method, and our own script averages over energy, so counts and shares are approximate.", "A shell's centre is the mean energy of the middle 80% of its filled states, over all its element's atoms, and its marks are the means around their 10% and 90% points. Its count includes its share of the bonds, so a formally empty shell has one too.", "Energies are from the Fermi level, and states are counted down to −17 eV. A shell may have gaps between its marks, so its centre is a mean and needn't be a level. Weight in a distant band can pull a mark far out, and the centre too.", "Densities of states are of both spins, and are converged to about 5%, except beside narrow peaks and in dips. Those at the Fermi level are averaged over about 0.1 eV, so beside a steep edge they take in its tail.", "The rest of the states lies in shells that aren't named, such as most elements' outer s, or in no orbital, as between the atoms. Most metals' empty p shells aren't projected on, so their neighbours' counts and shares take in part of that weight.", "The empty d shell of Ca is projected on for the shares, and not for the counts.", "The d shell of Ca is wide enough to take in part of the neighbours' states, so its weight at the Fermi level can be too high.", "These states are calculated without spin–orbit coupling, which would split In 5p."], "structure": {"cell": {"a": 5.494, "b": 17.881, "c": 8.082}, "sites": [["Ca", "2a", 0, 0, 0], ["Ca", "2b", 0, 0.5, 0.1697], ["Ca", "4d", 0, 0.1536, 0.6184], ["Ca", "4d", 0, 0.2105, 0.0942], ["Ca", "4d", 0, 0.3949, 0.7962], ["Mg", "4d", 0, 0.3428, 0.3883], ["In", "2a", 0, 0, 0.4026]], "relaxed_in": "r²SCAN", "starting_structure": "a calculated one from the Alexandria database"}, "values": {"filled_shells": {"In 5s": {"electrons_per_atom": 1.7, "centre_eV": -5.17, "lower_mark_eV": -5.7, "upper_mark_eV": -2.2}, "In 5p": {"electrons_per_atom": 4.0, "centre_eV": -1.13, "lower_mark_eV": -2.3, "upper_mark_eV": -0.2}}, "states_at_the_fermi_level_per_eV_per_atom": 0.88, "mean_states_per_eV_per_atom_in_ranges_from_the_fermi_level": {"−1.5 to 0 eV": 0.7, "−0.3 to 0 eV": 0.98, "0 to 0.3 eV": 0.7, "0 to 1.5 eV": 0.95}, "shares_at_the_fermi_level_percent": {"Ca 3d": 62, "In 5p": 8, "the rest": 30}, "states_at_the_fermi_level_per_eV_per_atom_of_its_element": {"Ca 3d": 0.75, "In 5s": 0.008, "In 5p": 0.74}}, "ground_state": {"method": "r²SCAN", "program": "our DFT code", "energy_above_hull_meV_per_atom": 49, "magnetic_order": "none"}, "notes_on_the_results": {"notes": ["Within 1.5 eV of the Fermi level the density of states, per eV and atom and averaged over about 0.1 eV, is highest (1.40) at +1.45 eV. Within 1.5 eV of the Fermi level it is lowest (0.47) at −1.40 eV."]}, "run_times": {"this_property": ["Our DFT code, r²SCAN single point with density of states, 2 runs (11 atoms, 7×7×7 k-mesh, 13×13×13 k-mesh for the density of states): 1.9 to 2.7 min each on 16 vCPUs (AMD EPYC).", "Of these, the runs added for the analysis of the shells (methods run: r²SCAN) used 43 vCPU-minutes.", "Of these, the runs added for the analysis of the Fermi level (methods run: r²SCAN) used 31 vCPU-minutes.", "A calculation may also rest on runs that weren't added for it."]}}